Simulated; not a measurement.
{"formula": "CuNiGaF6", "space_group": "P-31c", "property": "phonon spectrum", "method": {"name": "harmonic phonons by finite displacements in r²SCAN+U", "program": "The DFT code for the forces and phonopy 4.13 for the interpolation, with our own scripts for the force constants and sums", "known_error": "In our tests of r²SCAN on magnetic insulators, mostly with a U, the highest optical frequency at Γ, without any longitudinal shift, was typically 1% from the measured one and at worst 35% (17 crystals), and the entropy, which lacks the spins' part, up to 22% too low (4)."}, "notes": ["The force constants are from frozen waves at 4 distinct wavevectors, on a superlattice that is at least 10 Å across.", "The sums over the modes are given whether or not the crystal survives to each temperature, and leave out anharmonicity, thermal expansion and the spins' part.", "An instability between the calculated wavevectors could be missed, as could a weak one to a uniform strain.", "The Debye temperature is that of a Debye spectrum with the same mean frequency, and can lie far from the usual one, which rests on the sound waves.", "The dispersion's lines are in the reciprocal axes of the conventional cell, and run from Γ up to the wave that doubles the primitive cell. A point with * is interpolated, which is least sure for the lowest branches, and can make a real mode imaginary. Without the LO–TO splitting, its longitudinal modes may be too low at ζ = 0, and any interpolated point is less sure.", "The remaining notes are on the crystal's structure and ground state.", "In our tests on five chlorides and bromides, the gap in r²SCAN with a U was up to 1.5 eV too narrow. We have tested no fluoride, whose gap may be several eV too narrow.", "r²SCAN+U can choose the wrong magnetic order, or give one to a crystal that really has none."], "caution": "Some of these results are doubtful; see the notes after them.", "values": {"has_imaginary_modes": null, "highest_frequency_cm-1": 514, "optical_frequencies_at_gamma_cm-1": [17, 17, 92, 92, 92, 95, 112, 112, 122, 138, 143, 143, 148, 166, 166, 201, 216, 226, 226, 230, 241, 241, 246, 266, 266, 268, 268, 291, 291, 313, 313, 343, 343, 365, 365, 379, 379, 379, 382, 382, 401, 415, 418, 444, 466, 466, 482, 482, 498, 501, 504], "frequencies_at_zone_boundary_cm-1": {"A": [15, 15, 15, 15, 63, 63, 103, 103, 103, 103, 124, 124, 144, 144, 153, 153, 153, 153, 206, 206, 234, 234, 234, 234, 240, 240, 267, 267, 267, 267, 305, 305, 305, 305, 350, 350, 350, 350, 382, 382, 382, 382, 402, 402, 416, 416, 475, 475, 475, 475, 496, 496, 502, 502], "M": [53, 55, 66, 74, 77, 88, 92, 95, 97, 100, 101, 130, 149, 151, 158, 170, 175, 178, 179, 198, 198, 201, 203, 205, 223, 226, 257, 272, 273, 276, 320, 323, 327, 336, 351, 355, 356, 369, 373, 374, 400, 407, 407, 413, 420, 426, 434, 448, 484, 484, 490, 496, 502, 512], "L": [60, 60, 67, 67, 84, 84, 92, 92, 98, 98, 114, 114, 150, 150, 170, 170, 173, 173, 187, 187, 200, 200, 206, 206, 223, 223, 264, 264, 275, 275, 320, 320, 335, 335, 352, 352, 362, 362, 377, 377, 390, 390, 422, 422, 427, 427, 440, 440, 477, 477, 500, 500, 504, 504]}, "dispersion_cm-1": {"(ζ, 0, 0)": {"ζ = 0": [0, 0, 0, 17, 17, 92, 92, 92, 95, 112, 112, 122, 138, 143, 143, 148, 166, 166, 201, 216, 226, 226, 230, 241, 241, 246, 266, 266, 268, 268, 291, 291, 313, 313, 343, 343, 365, 365, 379, 379, 379, 382, 382, 401, 415, 418, 444, 466, 466, 482, 482, 498, 501, 504], "ζ = 1/4*": [27, 47, 50, 67, 77, 90, 93, 93, 96, 105, 109, 127, 128, 133, 149, 153, 169, 174, 185, 206, 208, 223, 223, 232, 236, 238, 254, 262, 265, 268, 314, 315, 321, 326, 349, 350, 353, 365, 371, 381, 391, 392, 402, 405, 420, 422, 439, 472, 475, 478, 485, 489, 502, 506], "ζ = 1/2": [53, 55, 66, 74, 77, 88, 92, 95, 97, 100, 101, 130, 149, 151, 158, 170, 175, 178, 179, 198, 198, 201, 203, 205, 223, 226, 257, 272, 273, 276, 320, 323, 327, 336, 351, 355, 356, 369, 373, 374, 400, 407, 407, 413, 420, 426, 434, 448, 484, 484, 490, 496, 502, 512]}, "(ζ, ζ, 0)": {"ζ = 0": [0, 0, 0, 17, 17, 92, 92, 92, 95, 112, 112, 122, 138, 143, 143, 148, 166, 166, 201, 216, 226, 226, 230, 241, 241, 246, 266, 266, 268, 268, 291, 291, 313, 313, 343, 343, 365, 365, 379, 379, 379, 382, 382, 401, 415, 418, 444, 466, 466, 482, 482, 498, 501, 504], "ζ = 1/3*": [73, 73, 75, 75, 90, 94, 94, 94, 109, 110, 110, 122, 136, 143, 143, 160, 161, 161, 182, 182, 213, 213, 224, 225, 227, 227, 246, 246, 266, 277, 322, 323, 325, 325, 352, 352, 377, 377, 384, 386, 400, 401, 405, 405, 421, 421, 439, 439, 489, 489, 492, 502, 502, 509], "ζ = 1/2": [53, 55, 66, 74, 77, 88, 92, 95, 97, 100, 101, 130, 149, 151, 158, 170, 175, 178, 179, 198, 198, 201, 203, 205, 223, 226, 257, 272, 273, 276, 320, 323, 327, 336, 351, 355, 356, 369, 373, 374, 400, 407, 407, 413, 420, 426, 434, 448, 484, 484, 490, 496, 502, 512]}, "(0, 0, ζ)": {"ζ = 0": [0, 0, 0, 17, 17, 92, 92, 92, 95, 112, 112, 122, 138, 143, 143, 148, 166, 166, 201, 216, 226, 226, 230, 241, 241, 246, 266, 266, 268, 268, 291, 291, 313, 313, 343, 343, 365, 365, 379, 379, 379, 382, 382, 401, 415, 418, 444, 466, 466, 482, 482, 498, 501, 504], "ζ = 1/4*": [8, 8, 17, 17, 35, 83, 95, 95, 108, 109, 109, 126, 140, 146, 146, 147, 162, 162, 202, 212, 228, 228, 233, 239, 239, 244, 266, 266, 268, 268, 296, 296, 311, 311, 344, 344, 359, 359, 380, 380, 382, 382, 392, 401, 416, 416, 462, 469, 469, 480, 480, 497, 502, 510], "ζ = 1/2": [15, 15, 15, 15, 63, 63, 103, 103, 103, 103, 124, 124, 144, 144, 153, 153, 153, 153, 206, 206, 234, 234, 234, 234, 240, 240, 267, 267, 267, 267, 305, 305, 305, 305, 350, 350, 350, 350, 382, 382, 382, 382, 402, 402, 416, 416, 475, 475, 475, 475, 496, 496, 502, 502]}}, "density_of_states": {"bin_width_cm-1": 40, "percent_of_modes": [1, 7, 13, 8, 8, 10, 9, 3, 9, 10, 8, 5, 9]}, "mean_frequency_cm-1": 268, "mean_frequency_by_element_cm-1": {"Cu": 101, "Ni": 229, "Ga": 249, "F": 306}, "debye_temperature_of_the_mean_frequency_K": 515, "widest_gap_cm-1": 11, "branch_groups": [{"branches": 30, "range_cm-1": [0, 280], "kinetic_energy_percent": {"F": 53, "Cu": 20, "Ni": 14, "Ga": 13}}, {"branches": 24, "range_cm-1": [291, 514], "kinetic_energy_percent": {"F": 84}}], "zero_point_energy_meV_per_atom": 49.9, "vibrational_free_energy_meV_per_atom": {"50 K": 50, "100 K": 47, "200 K": 34, "298 K": 12, "600 K": -94, "1000 K": -292}, "vibrational_entropy_J_per_K_mol_atoms": {"50 K": 2.4, "100 K": 7.4, "200 K": 17.2, "298 K": 25.1, "600 K": 41.1, "1000 K": 53.5}, "isochoric_heat_capacity_J_per_K_mol_atoms": {"50 K": 4.5, "100 K": 10.4, "200 K": 18.0, "298 K": 21.2, "600 K": 23.9, "1000 K": 24.6}, "isochoric_specific_heat_at_298_K_J_per_g_K": 0.624, "mean_on_site_force_constant_N_per_m": {"Cu": 43, "Ni": 235, "Ga": 351, "F": 123}, "rms_displacement_along_one_axis_at_298_K_Å": null, "rms_displacement_along_one_axis_at_0_K_Å": null, "rms_displacement_by_axis_at_298_K_Å": null}, "structure": {"cell": {"a": 5.154, "c": 9.231}, "sites": [["Cu", "2b", 0, 0, 0], ["Ni", "2c", "1/3", "2/3", 0.25], ["Ga", "2d", "2/3", "1/3", 0.25], ["F", "12i", 0.0162, 0.366, 0.6372]], "relaxed_in": "r²SCAN+U (U = 2.4 eV on Ni)", "starting_structure": "a calculated one from the Alexandria database"}, "ground_state": {"method": "r²SCAN+U", "program": "dft", "energy_above_hull_meV_per_atom": 117, "magnetic_order": "antiferromagnetic", "kind_of_order_is_decided_in_this_method": false}, "notes_on_the_results": {"notes": ["No Born charges could be had, so the LO–TO splitting is left out near Γ, and the top of each band of modes may be too low. So may the highest frequency, and any gap between the bands may be too wide or not be real.", "The zone's boundary is listed only where a wave doubles the cell. The softest mode there has 42% of its kinetic energy on F, 24% on Ga, 21% on Ni and 13% on Cu, and moves the atoms mostly perpendicular to c.", "A mode at Γ or on the zone's boundary is too soft, beside the calculation's noise, to be sure of its frequency or that it's real, so the displacements are unsettled and may be far off, and the sums at 50 to 200 K are less sure than the rest.", "The forces are those of its calculated antiferromagnetic order at 0 K.", "The remaining notes are on the crystal's structure and ground state.", "The magnetic order is undecided, since the lowest states are too close to rank with confidence.", "The gap depends on the order: in r²SCAN+U and on the same k-points, another state, with a net moment of 2.0 μB per formula unit, has a gap that is 0.06 eV narrower."]}, "run_times": {"this_property": ["r²SCAN+U single point, 48 runs (spin-polarised): from 42 s (18 atoms, 384 k-points) to 7.6 min (36 atoms, 192 k-points) on 16 vCPUs, summing to 3.4 h.", "PBEsol+U single point, 4 runs (18 atoms, spin-polarised): from 9 s (32 k-points, light settings) to 17 s (48 k-points) on 4 vCPUs (Intel Xeon), summing to 52 s.", "PBEsol+U single point (18 atoms, 600 k-points, spin-polarised): 33 s on 16 vCPUs (Intel Xeon).", "PBEsol+U search for the lowest filling of the orbitals, 2 runs (18 atoms, 18 k-points, spin-polarised, light settings): 13 to 22 s each on 4 vCPUs (Intel Xeon).", "PBEsol+U relaxation (18 atoms, 196 k-points, spin-polarised, 4 steps): 19 s on 16 vCPUs (Intel Xeon).", "PBEsol+U single point with band energies, 3 runs (18 atoms, 600 k-points, spin-polarised): from 53 s (bands at 46 k-points) to 2.0 min (bands at 440 k-points) on 16 vCPUs (Intel Xeon), summing to 3.9 min.", "phonopy, phonon spectrum and thermal properties from given force constants (18 atoms): 2 s on 4 vCPUs (AMD EPYC).", "phonopy, phonon density of states from given force constants (18 atoms): 2 s on 4 vCPUs (AMD EPYC).", "phonopy, phonon dispersion from given force constants (18 atoms): 1 s on 4 vCPUs (AMD EPYC).", "Together these used 55 vCPU-hours."]}}